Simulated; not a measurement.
{"formula": "SrNi4Ge2", "space_group": "I4/mcm", "property": "relaxed structure and formation energy", "method": {"name": "r²SCAN", "program": "dft", "known_error": "On alloys and other crystals with few anions or none in our tests, it missed measured formation enthalpies by 0.05 eV per atom and volumes by 1.5% on average. Its competing phases and elements may have used any of our builds. Put on one zero, their energies agreed within 0.13 meV per atom in nine of ten, but about one magnetic run in fifty ended in another state."}, "notes": ["A learned potential took the relaxation's first steps, and DFT finished it. No distortion of lower symmetry was looked for, except any that an order of spins or orbitals brings, so the crystal may be unstable against one.", "The hull is built from a list of measured and predicted phases of these elements, in the same method. Most of those were relaxed by a learned potential and then loosely by DFT, which in a few left the potential's cell as it was.", "In our tests the cohesive energies of 22 transition metals missed by 0.4 eV per atom on average, and a compound carries its elements' errors in proportion.", "The states at the Fermi level are averaged over about 0.1 eV.", "The formation energy is relative to fcc Sr (ferromagnetic in r²SCAN, unlike the real metal; the moments lower that metal by about 8 meV per Sr atom), ferromagnetic fcc Ni and diamond Ge.", "Our list of phases has no other structure of this formula, so none was compared."], "values": {"formation_energy_eV_per_atom": -0.327, "energy_above_hull_meV_per_atom": 67, "cohesive_energy_eV_per_atom": 4.35, "band_gap_eV": 0.0, "states_at_fermi_level_per_eV_per_atom": 0.59, "unenhanced_sommerfeld_coefficient_mJ_per_K2_per_mol_of_atoms": 1.38, "density_g_per_cm3": 7.53, "volume_Å3_per_atom": 14.73, "magnetic_order": "none", "dimensions_of_bonding": 3, "is_polar": false, "nearest_neighbours_Å": {"Ni–Ni": 2.36, "Ni–Ge": 2.45, "Sr–Ni": 2.98}, "neighbours": {"Sr": "8 Ni at 2.98 Å, 8 Ge at 3.38 Å and 2 Sr at 3.63 Å", "Ni": "4 Ni (1 at 2.36, 2 at 2.47 and 1 at 2.65 Å), 4 Ge (1 at 2.45, 1 at 2.48 and 2 at 2.53 Å) and 2 Sr at 2.98 Å", "Ge": "8 Ni (2 at 2.45, 2 at 2.48 and 4 at 2.53 Å), 1 Ge at 3.30 Å and 4 Sr at 3.38 Å"}, "lowest_mixture_of_other_formulas": [{"formula": "SrNi5Ge3", "space_group": "Cmcm", "share_of_atoms": 0.643, "formation_energy_eV_per_atom": -0.428, "structure_is_from": "Alexandria"}, {"formula": "SrNi2Ge", "space_group": "P6_3/mmc", "share_of_atoms": 0.286, "formation_energy_eV_per_atom": -0.414, "structure_is_from": "the Materials Project"}, {"formula": "Ni", "share_of_atoms": 0.071}], "energy_above_that_mixture_meV_per_atom": 67}, "structure": {"cell": {"a": 7.543, "c": 7.25}, "sites": [["Sr", "4a", 0, 0, 0.25], ["Ni", "16l", 0.1411, 0.6411, 0.1629], ["Ge", "8h", 0.3452, 0.8452, 0]], "relaxed_in": "r²SCAN", "before_relaxation": {"source": "a calculated one, made by putting other elements into a structure from the Materials Project or the Crystallography Open Database and relaxing it with the learned potential PET-OMat", "space_group": "I4/mcm", "cell": {"a": 7.59, "c": 7.359}, "sites": [["Sr", "4a", 0, 0, 0.25], ["Ni", "16l", 0.1415, 0.6415, 0.1626], ["Ge", "8h", 0.345, 0.845, 0]]}}, "notes_on_the_results": {"notes": ["The relaxed crystal is itself among the listed phases, one built by analogy with a form of SrNi₄Sn₂.", "No lower state came from starting with parallel spins."]}, "run_times": {"relaxation_and_ground_state": ["The learned potential PET-OMat, first guess at the structure, which DFT may not use (14 atoms): 6 s on 4 vCPUs (Intel Xeon).", "r²SCAN single point, 5 runs (14 atoms): from 10 s (45 k-points, spin-polarised) to 29 s (192 k-points, spin-polarised, light settings) on 4 vCPUs, summing to 81 s.", "r²SCAN relaxation (14 atoms, 192 k-points, 5 steps): 13 s on 4 vCPUs (AMD EPYC 9R45).", "r²SCAN single point with band energies (14 atoms, 6×6×6 k-mesh, bands at 106 k-points): 82 s on 4 vCPUs (Intel Xeon Platinum 8124M).", "Together these used 12 vCPU-minutes."]}}